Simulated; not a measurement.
{"formula": "Fe7Co", "space_group": "Immm", "property": "surface energy and work function", "of": {"face": "(0 0 1)", "terminations": ["FeCo, with 2 Fe at 2.01 Å beneath it as cut", "2 Fe, with 2 Fe at 2.02 Å and 2 Fe at 4.05 Å beneath it as cut"]}, "method": {"name": "r²SCAN on a slab", "program": "dft", "known_error": "In our r²SCAN tests on four faces of Fe and Ni, work functions were 0.25 to 1.0 eV too low, and Fe's mean surface energy matched measurement; other magnets' are untested."}, "notes": ["The slab was started in the crystal's magnetic order, and no other was tried at the face.", "The surface stress is rough: in our test on one face of a metal, it went from 0.8 to 1.9 N/m with the mesh and the thickness.", "The moments are sizes, for each element's outermost atoms, however deep those lie. Each is within a sphere whose radius is about 0.4 of its atom's shortest bond, so a change in that bond at the face changes the value by that alone.", "The cut breaks 34.8 Fe–Co (2.44 to 2.86 Å) and 34.8 Fe–Fe (2.48 to 2.83 Å) bonds per nm², for the two new faces together.", "The slab's two sides differ, so its energy and stress are their means, and any pair of numbers is in the order of the terminations.", "The slab is bare and stoichiometric. A learned potential (PET-OMat) chose its cut and starting positions, from which r²SCAN relaxed it, with its middle held. A reconstruction may have been missed, and no other thickness was tried.", "The remaining notes are on the crystal's structure and ground state.", "r²SCAN puts the magnetic metals Cr, Fe and Co too low in energy beside many of their compounds, so one that has been made can seem unstable, most of all where that element is among its competing phases.", "r²SCAN can give a metal moments that are too large, or that the real one lacks, and can choose the wrong order."], "structure": {"cell": {"a": 2.846, "b": 4.043, "c": 16.128}, "sites": [["Fe", "2a", 0, 0, 0], ["Fe", "4i", 0, 0, 0.2501], ["Fe", "4j", 0.5, 0, 0.1258], ["Fe", "4j", 0.5, 0, 0.3768], ["Co", "2c", 0.5, 0.5, 0]], "relaxed_in": "r²SCAN", "starting_structure": "a calculated one from the Alexandria database", "slab": {"atoms": 16, "thickness_A": 16.1, "surface_cell": {"a": 2.85, "b": 4.04, "gamma": 90.0}}}, "values": {"mean_surface_energy_J_per_m2": 2.62, "work_function_eV": [4.84, 4.91], "mean_tensile_surface_stress_averaged_over_directions_N_per_m": 2.0, "outer_atoms_move_out_from_slab_middle_A": [{"Fe": 0.01, "Co": -0.06}, {"Fe": -0.02}], "moment_within_spheres_of_topmost_atoms_μB": [{"Fe": 3.06, "Co": 1.95}, {"Fe": 2.94, "Co": 1.91}], "their_moment_within_spheres_in_the_crystal_μB": [{"Fe": 2.9, "Co": 1.91}, {"Fe": 2.78, "Co": 1.91}]}, "ground_state": {"method": "r²SCAN", "program": "dft", "energy_above_hull_meV_per_atom": 3, "magnetic_order": "ferromagnetic"}, "notes_on_the_results": {"notes": ["Another cut of this face gives 2.57 J/m², as the mean of its two sides."]}, "run_times": {"this_property": ["The learned potential PET-OMat, first guess at the structure, which DFT may not use (8 atoms): 13 s on 4 vCPUs (AMD EPYC).", "The learned potential PET-OMat, screening and relaxations of candidate slabs, 3 runs (at most 96 atoms): from 60 s (1 face) to 2.6 min (14 faces) on 16 vCPUs, summing to 4.7 min.", "r²SCAN relaxation in a fixed cell, 7 runs (spin-polarised, cell with vacuum): from 50 s (16 atoms, 117 k-points, 5 steps) to 4.6 min (64 atoms, 26 k-points, 5 steps) on 16 vCPUs (AMD EPYC), summing to 19 min.", "r²SCAN single point, 12 runs (spin-polarised): from 57 s (8 atoms, 2,394 k-points) to 5.8 min (48 atoms, 76 k-points, cell with vacuum) on 16 vCPUs (AMD EPYC), summing to 28 min.", "Together these used 14 vCPU-hours.", "These runs were for 7 cuts of its faces together."]}}